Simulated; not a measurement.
{"formula": "Sr2Ir2InSi", "space_group": "P4mm", "property": "relaxed structure and formation energy", "method": {"name": "r²SCAN", "program": "our DFT code", "known_error": "On alloys and other crystals with few anions or none in our tests, it missed measured formation enthalpies by 0.05 eV per atom and volumes by 1.5% on average. Its competing phases and elements may have used any of our builds. Put on one zero, their energies agreed within 0.13 meV per atom in nine of ten, but about one magnetic run in fifty ended in another state."}, "notes": ["A learned potential took the relaxation's first steps, and DFT finished it. No distortion of lower symmetry was looked for, except any that an order of spins or orbitals brings, so the crystal may be unstable against one.", "The values with spin–orbit coupling rest on a further run, with no atom moved. All the others leave it out. In our tests on six compounds, our DFT code and VASP differed by 0.01 eV per atom on average in the coupling's effect on the formation energy.", "The hull is built from a list of measured and predicted phases of these elements, in the same method. Most of those were relaxed by a learned potential and then loosely by DFT, which in a few left the potential's cell as it was.", "In our tests the cohesive energies of 22 transition metals missed by 0.4 eV per atom on average, and a compound carries its elements' errors in proportion.", "The states at the Fermi level are averaged over about 0.1 eV.", "A label such as Sr1 counts that element's sites, in the structure's order.", "The formation energy is relative to fcc Sr (ferromagnetic in r²SCAN, unlike the real metal; the moments lower that metal by about 8 meV per Sr atom), fcc Ir, tetragonal In and diamond Si.", "Our list of phases has no other structure of this formula, so none was compared."], "values": {"formation_energy_eV_per_atom": -0.611, "energy_above_hull_meV_per_atom": 71, "cohesive_energy_eV_per_atom": 4.76, "band_gap_eV": 0.0, "states_at_fermi_level_per_eV_per_atom": 0.46, "unenhanced_sommerfeld_coefficient_mJ_per_K2_per_mol_of_atoms": 1.07, "density_g_per_cm3": 7.99, "volume_Å3_per_atom": 24.33, "magnetic_order": "none", "formation_energy_with_spin_orbit_eV_per_atom": -0.595, "band_gap_with_spin_orbit_eV": 0.0, "states_at_fermi_level_with_spin_orbit_per_eV_per_atom": 0.45, "dimensions_of_bonding": 3, "is_polar": true, "nearest_neighbours_Å": {"Ir–Si": 2.4, "Ir–In": 2.72, "Sr–Ir": 3.16, "Sr–In": 3.21}, "neighbours": {"Sr1": "4 Ir at 3.16 Å, 4 Si at 3.33 Å and 1 In at 3.80 Å", "Sr2": "4 In at 3.21 Å and 4 Ir at 3.36 Å", "Ir": "2 Si at 2.40 Å (130° apart), 2 In at 2.72 Å, 4 Ir at 3.07 Å and 4 Sr (2 at 3.16 and 2 at 3.36 Å)", "In": "4 Ir at 2.72 Å and 5 Sr (4 at 3.21 and 1 at 3.80 Å)", "Si": "4 Ir at 2.40 Å and 4 Sr at 3.33 Å [1 more Sr at 3.58 Å]"}, "lowest_mixture_of_other_formulas": [{"formula": "SrIr2Si2", "space_group": "I4/mmm", "share_of_atoms": 0.417, "formation_energy_eV_per_atom": -0.959, "structure_is_by_analogy": true}, {"formula": "SrIn", "space_group": "Fdd2", "share_of_atoms": 0.333, "formation_energy_eV_per_atom": -0.564, "structure_is_from": "the Materials Project"}, {"formula": "SrIr2", "space_group": "P4_132", "share_of_atoms": 0.25, "formation_energy_eV_per_atom": -0.379, "structure_is_from": "our own calculations"}], "energy_above_that_mixture_meV_per_atom": 71}, "structure": {"cell": {"a": 4.348, "c": 7.723}, "sites": [["Sr", "1a", 0, 0, 0], ["Sr", "1b", 0.5, 0.5, 0.3716], ["Ir", "2c", 0.5, 0, 0.7032], ["In", "1a", 0, 0, 0.4921], ["Si", "1b", 0.5, 0.5, 0.8351]], "relaxed_in": "r²SCAN", "before_relaxation": {"source": "a calculated one from the Open Quantum Materials Database", "space_group": "P4mm", "cell": {"a": 4.372, "c": 7.731}, "sites": [["Sr", "1a", 0, 0, 0], ["Sr", "1b", 0.5, 0.5, 0.3655], ["Ir", "2c", 0.5, 0, 0.7019], ["In", "1a", 0, 0, 0.4879], ["Si", "1b", 0.5, 0.5, 0.8361]]}}, "notes_on_the_results": {"notes": ["No lower state came from starting with parallel or opposed spins."]}, "run_times": {"relaxation_and_ground_state": ["The learned potential PET-MAD, first guess at the structure, which DFT may not use (6 atoms): 12 s on 4 vCPUs (AMD EPYC).", "Our DFT code, r²SCAN single point, 11 runs: from 7 s (6 atoms, 216 k-points, light settings) to 44 s (12 atoms, 128 k-points, spin-polarised, light settings) on 4 vCPUs (AMD EPYC), summing to 4.3 min.", "Our DFT code, r²SCAN single point (12 atoms, 108 k-points, spin-polarised, light settings): 14 s on 16 vCPUs (AMD EPYC).", "Our DFT code, r²SCAN relaxation (6 atoms, 294 k-points, 6 steps): 24 s on 4 vCPUs (AMD EPYC).", "Our DFT code, r²SCAN single point with band energies (6 atoms, 294 k-points, bands at 160 k-points): 29 s on 4 vCPUs (AMD EPYC).", "Our DFT code, r²SCAN single point with density of states (6 atoms, 128 k-points, 1,024-point k-mesh for the density of states): 27 s on 4 vCPUs (AMD EPYC).", "Our DFT code, r²SCAN+SOC single point with density of states (6 atoms, 128 k-points, 1,024-point k-mesh for the density of states): 16 s on 16 vCPUs (AMD EPYC).", "Together these used 31 vCPU-minutes."]}}